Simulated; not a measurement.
{"formula": "Co2AlSi", "space_group": "P4/mmm", "property": "magnetic ground state among collinear orders", "method": {"name": "r²SCAN", "program": "dft", "known_error": "On metals of V to Ni other than oxides and halides in our tests, it told rightly whether a magnet has a net moment or is an antiferromagnet in 82 of 96, made strong magnets' net moments 14% too large on average, and gave moments to 13 of 22 that have no magnetic order. Its competing phases and elements may have used any of our builds. Put on one zero, their energies agreed within 0.13 meV per atom in nine of ten, but about one magnetic run in fifty ended in another state."}, "notes": ["The moments are spins alone, and a site's is that within a sphere whose radius is about 0.4 of its atom's shortest bond.", "The polarisation is averaged over about 0.1 eV.", "Moments that are too large can reverse the polarisation's sign, as they do in iron.", "In our tests r²SCAN made most magnetic metals' net moments too large, a few by over half. A weak moment can be several times too large, and even a large one may not be real."], "caution": "Some of these results are doubtful; see the notes after them.", "structure": {"cell": {"a": 2.783, "c": 5.623}, "sites": [["Co", "2g", 0, 0, 0.2673], ["Al", "1c", 0.5, 0.5, 0], ["Si", "1d", 0.5, 0.5, 0.5]], "relaxed_in": "r²SCAN", "starting_structure": "a calculated one from the Alexandria database"}, "values": {"magnetic_order": "ferromagnetic", "kind_of_order_is_decided_in_this_method": true, "net_moment_μB_per_formula_unit": 1.24, "magnetisation_T": 0.33, "site_moments_μB": {"Co": 0.74}, "spin_polarisation_at_fermi_level_percent": 53, "list_of_orders": [{"order": "parallel spins", "energy_meV_per_magnetic_atom": 0}, {"order": "spins opposed in all of the Co–Co pairs at 2.62 Å, none at 2.78 Å and none at 3.01 Å", "energy_meV_per_magnetic_atom": 35}, {"order": "spins opposed in none of the Co–Co pairs at 2.62 Å, none at 2.78 Å and all at 3.01 Å", "energy_meV_per_magnetic_atom": 42}, {"order": "spins opposed in none of the Co–Co pairs at 2.62 Å, half at 2.78 Å and none at 3.01 Å", "energy_meV_per_magnetic_atom": 58}]}, "ground_state": {"method": "r²SCAN", "program": "dft", "energy_above_hull_meV_per_atom": 0}, "notes_on_the_results": {"notes": ["By their coarse meshes of k-points, the list's energies can be several meV off.", "This is the lowest state found from 13 collinear starts. The list's distances and energies, per Co, are from rougher runs with fewer k-points, on the structure relaxed from parallel spins. With the two compared states relaxed and with the full k-points, the best other state of short period (spins opposed in none of the pairs at 2.62 Å, half at 2.78 Å and none at 3.01 Å) lies 57 meV per Co higher. An order that turns over less often, as with two layers up and two down, or unevenly, as with one spin in four, lies closer to parallel spins, at +35 meV per Co in the rougher runs, but isn't counted as the best other state. At least one more order whose period is longer than the shortest in its direction lies closer too, and isn't counted either. The list leaves out further states, from +68 up."]}}